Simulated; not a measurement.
{"formula": "CaAuZn2", "space_group": "Cmcm", "property": "relaxed structure and formation energy", "method": {"name": "r²SCAN", "program": "our DFT code", "known_error": "On alloys and other crystals with few anions or none in our tests, it missed measured formation enthalpies by 0.05 eV per atom and volumes by 1.5% on average. Its competing phases and elements may have used any of our builds. Put on one zero, their energies agreed within 0.13 meV per atom in nine of ten, but about one magnetic run in fifty ended in another state."}, "notes": ["A learned potential took the relaxation's first steps, and DFT finished it. No distortion of lower symmetry was looked for, except any that an order of spins or orbitals brings, so the crystal may be unstable against one.", "The values with spin–orbit coupling rest on a further run, with no atom moved. All the others leave it out. In our tests on six compounds, our DFT code and VASP differed by 0.01 eV per atom on average in the coupling's effect on the formation energy.", "The hull is built from a list of measured and predicted phases of these elements, in the same method. Most of those were relaxed by a learned potential and then loosely by DFT, which in a few left the potential's cell as it was.", "In our tests the cohesive energies of 22 transition metals missed by 0.4 eV per atom on average, and a compound carries its elements' errors in proportion.", "The states at the Fermi level are averaged over about 0.1 eV.", "The formation energy is relative to fcc Ca, fcc Au and hcp Zn.", "Our list of phases has no other structure of this formula, so none was compared."], "structure": {"cell": {"a": 4.5, "b": 9.978, "c": 6.913}, "sites": [["Ca", "4c", 0, 0.083, 0.25], ["Au", "4c", 0, 0.7885, 0.25], ["Zn", "8f", 0, 0.3734, 0.0625]], "relaxed_in": "r²SCAN", "before_relaxation": {"source": "a calculated one from the Alexandria database", "space_group": "Cmcm", "cell": {"a": 4.478, "b": 10.197, "c": 7.053}, "sites": [["Ca", "4c", 0, 0.0826, 0.25], ["Au", "4c", 0, 0.7881, 0.25], ["Zn", "8f", 0, 0.3756, 0.0608]]}}, "values": {"formation_energy_eV_per_atom": -0.49, "energy_above_hull_meV_per_atom": 36, "cohesive_energy_eV_per_atom": 2.6, "band_gap_eV": 0.0, "states_at_fermi_level_per_eV_per_atom": 0.48, "unenhanced_sommerfeld_coefficient_mJ_per_K2_per_mol_of_atoms": 1.14, "density_g_per_cm3": 7.87, "volume_Å3_per_atom": 19.4, "magnetic_order": "none", "formation_energy_with_spin_orbit_eV_per_atom": -0.504, "band_gap_with_spin_orbit_eV": 0.0, "states_at_fermi_level_with_spin_orbit_per_eV_per_atom": 0.47, "dimensions_of_bonding": 3, "is_polar": false, "nearest_neighbours_Å": {"Zn–Zn": 2.59, "Au–Zn": 2.7, "Ca–Au": 2.94}, "neighbours": {"Ca": "3 Au (1 at 2.94 and 2 at 3.04 Å) and 10 Zn (4 at 3.15, 2 at 3.17 and 4 at 3.33 Å)", "Au": "6 Zn (2 at 2.70 and 4 at 2.73 Å) and 3 Ca (1 at 2.94 and 2 at 3.04 Å)", "Zn": "2 Zn at 2.59 and 2.67 Å, 3 Au (1 at 2.70 and 2 at 2.73 Å) and 5 Ca (2 at 3.15, 1 at 3.17 and 2 at 3.33 Å)"}, "shortest_distances_of_other_pairs_Å": {"Ca–Ca": 3.83}, "lowest_mixture_of_other_formulas": [{"formula": "CaAuZn", "space_group": "Pnma", "share_of_atoms": 0.515, "formation_energy_eV_per_atom": -0.66, "structure_is_by_analogy": true}, {"formula": "Ca4Zn51", "space_group": "R-3", "share_of_atoms": 0.27, "formation_energy_eV_per_atom": -0.196, "structure_is_from": "the Materials Project"}, {"formula": "Ca3Au4Zn4", "space_group": "Immm", "share_of_atoms": 0.216, "formation_energy_eV_per_atom": -0.619, "structure_is_by_analogy": true}], "energy_above_that_mixture_meV_per_atom": 36}, "notes_on_the_results": {"notes": ["No lower state came from starting with parallel spins."]}, "run_times": {"relaxation_and_ground_state": ["The learned potential PET-MAD, first guess at the structure, which DFT may not use (8 atoms): 11 s on 4 vCPUs (Intel Xeon).", "Our DFT code, r²SCAN single point, 5 runs (8 atoms): from 9 s (240 k-points, light settings) to 21 s (576 k-points) on 4 vCPUs (AMD EPYC), summing to 74 s.", "Our DFT code, r²SCAN relaxation (8 atoms, 240 k-points, 6 steps): 9 s on 16 vCPUs (AMD EPYC).", "Our DFT code, r²SCAN single point with band energies (8 atoms, 288 k-points, bands at 262 k-points): 13 s on 16 vCPUs (AMD EPYC).", "Our DFT code, r²SCAN single point with density of states (8 atoms, 144 k-points, 1,152-point k-mesh for the density of states): 11 s on 16 vCPUs (AMD EPYC).", "Our DFT code, r²SCAN+SOC single point with density of states (8 atoms, 144 k-points, 1,152-point k-mesh for the density of states): 28 s on 16 vCPUs (AMD EPYC).", "Together these used 22 vCPU-minutes."]}}